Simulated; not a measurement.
{"formula": "Fr2CeCl6", "space_group": "P-3m1", "property": "Bader charges", "method": {"name": "r²SCAN+U (U = 1 eV on Ce), with Bader's analysis of the density", "program": "our DFT code", "known_error": "In our tests on over 100 crystals, our DFT code's and VASP's mean charges of an element differed by 0.01 e in the median, and by about 0.3 e at most, in perchlorates, where our DFT code's match a calculation with all the electrons."}, "notes": ["A Bader charge is not an oxidation state: in a salt it's usually smaller, and in an alloy it also counts how the atoms share the space.", "Our own script averages the atoms' charges, and gives any maximum of the density on a bond between two like atoms of a non-metal or metalloid to those atoms.", "The values leave out spin–orbit coupling.", "The remaining notes are on the crystal's structure and ground state.", "Nearly all the compounds of Fr from which the hull is built are copies of like elements' compounds, so a missing competing phase is likelier than usual.", "In our tests on UO₂, CeO₂ and CeF₃, the gap in r²SCAN+U was about 1 to 3 eV too narrow (against the measured gaps in Chen and Kaltsoyannis, J. Phys. Chem. C 126, 11426, 2022; Lukens et al., Chemical Science, 2023; and Itoh et al., Journal of Luminescence, 2009)."], "structure": {"cell": {"a": 7.628, "c": 6.16}, "sites": [["Fr", "2d", "1/3", "2/3", 0.2682], ["Ce", "1a", 0, 0, 0], ["Cl", "6i", 0.1659, 0.8341, 0.7638]], "relaxed_in": "r²SCAN+U (U = 1 eV on Ce)", "starting_structure": "a guess, made by putting other elements into another crystal's structure, with its cell estimated from like compounds, by learned potentials and a fit to DFT's volumes"}, "values": {"mean_charges_e": {"Fr": 0.9, "Ce": 2.23, "Cl": -0.67}, "mean_basin_volumes_Å3": {"Fr": 43.2, "Ce": 17.5, "Cl": 34.3}}, "ground_state": {"method": "r²SCAN+U", "program": "our DFT code", "energy_above_hull_meV_per_atom": 0, "magnetic_order": "none"}, "run_times": {"this_property": ["Our DFT code, r²SCAN+U single point with Bader charges (9 atoms, 150 k-points): 41 s on 4 vCPUs (Intel Xeon)."]}}